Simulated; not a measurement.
{"material": "amorphous SiO₂/largely crystalline HfO₂ with an oxide layer of 50% Be and 50% Y", "family": "dipole layers between amorphous silica and largely crystalline hafnia", "design": {"dopant": "Be", "codopant": "Y", "share": 50}, "added_cations_1e14_per_cm2": {"Be": 3.63, "Y": 3.63}, "method": "Learned potentials made this structure. NEP89 quenched the two films, and PET-MAD relaxed them, and then, with every mass set to 25 u, melted the middle of the stack at 5000 K, held it at 3200 K for 4.5 ps, cooled it to 1400 K in 9 ps and then to 100 K, and relaxed it. r²SCAN at 500 eV (PAW, Γ point, dipole correction) then relaxed it for up to 12 steps, towards 0.12 eV/Å. Atoms tagged 0 stayed where the potentials put them, and those tagged 2 moved as one body. The undoped stacks' and crystalline oxides' values were calculated beforehand in the DFT code, with the same PAW files. A threshold shift is the vacuum step of a blank, which is the same stack with a layer of HfO₂, less this stack's.", "check_against_measurements": "This method missed its check: for six elements, differences between mean shifts were 0.32 V off, where 0.25 was allowed and predicting no change gives 0.44. That supports a large change's direction, and not its size. The other quantities are unchecked. No measured shift was compared for Be. Measured with Y alone, in other stacks: −0.14 V for 0.1 nm of its oxide, and −0.22 V for 0.7 nm (Zheng et al., IEEE Transactions on Electron Devices, 2022).", "limits": "There is no silicon channel, gate metal or fixed charge, and the layer was put at the interface by hand. The potentials have no explicit long-range electrostatics. PET-MAD's energies favour large dipoles more than r²SCAN's do, so it probably exaggerates differences between layers. The slab's free faces can set its gap. The melt's height is fixed by an assumed volume for each oxide, which the added thickness mostly repeats.", "note": "This is one small glass. Its step scatters from glass to glass by 0.6 to 1.2 V, depending on the layer, so only the mean of many is a prediction. A state's shares are as the DFT code divides it among the atoms, and another division would give other shares.", "zero_of_the_shifts": "The blank only adds HfO₂ to HfO₂, which should shift nothing, yet its vacuum step lies 0.26 ± 0.05 V from that of the stack with no layer, for an unknown cause. So the zero of these shifts is unsure by about that much, and those from the blank were mostly more negative than the measured ones. This layer's mean shift is negative from the blank and positive from the stack with no layer, so the calculation doesn't show which way it moves a threshold.", "threshold_shift_of_all_cells_V": {"mean": -0.148, "standard_error": 0.07, "cells": 128, "mean_from_the_stack_with_no_layer": 0.117}, "r2SCAN": {"vacuum_step_hafnia_less_silica_eV": -1.265, "slab_gap_eV": 4.35, "highest_filled_state_shares": {"O": 0.95, "Si": 0.0, "Hf": 0.05, "Y": 0.0, "Be": 0.0}, "lowest_empty_state_shares": {"O": 0.49, "Si": 0.01, "Hf": 0.44, "Y": 0.03, "Be": 0.02}, "threshold_shift_V": 0.163, "largest_force_left_eV_per_angstrom": 0.08, "dopants": {"Be": {"effective_coordination_number": 3.2, "oxygen_bond_angstrom": 1.586, "share_of_its_oxygens_on_Si": 0.2, "share_of_its_oxygens_on_Hf": 0.6}, "Y": {"effective_coordination_number": 5.38, "oxygen_bond_angstrom": 2.253, "share_of_its_oxygens_on_Si": 0.48, "share_of_its_oxygens_on_Hf": 0.65}}, "Si_O_Si_bridges": 43, "oxygens_on_one_Si": 10, "O_O_bonds": 0}, "structure_from_the_learned_potentials": {"cell_angstrom": [10.5, 10.5, 28.0], "elements": "O Si O Si O O Si Si O Si O Si O O O O Si O O O O Si Si O O O Si O O O O O Si O O O O Si O O O O Si O O Si Si Si O O O Si O O Si O O O O O O Si Si O O O O O Si Si Si Si O O O O O Hf O Hf O Hf O O O O Hf O O O Hf O O O Hf Hf O O O O O Hf O O O Hf O O O O O Hf Hf Hf Hf Hf Hf O O Hf O O O O Hf Hf O Hf O O Hf O Hf O O O O Hf Hf Hf O O O O Y O Be Y Be O Be O O O Y O O O Y Be O O", "tags": "110001111000001110101000011001101010100010010100000011001001111111111100121211121111221212211211111221221222122112122122212212122222111122121211111111111111111111", "positions_angstrom": [[0.067, 3.951, 17.469], [8.299, 9.948, 12.93], [5.775, 4.204, 5.3], [0.482, 7.724, 5.944], [7.397, 4.171, 7.31], [2.804, 3.64, 9.726], [5.804, 0.936, 9.882], [1.74, 8.762, 11.769], [4.841, 6.26, 13.281], [7.151, 4.893, 5.863], [1.87, 5.605, 8.179], [2.647, 4.184, 8.189], [4.549, 8.046, 6.201], [10.038, 4.964, 7.175], [6.534, 2.302, 9.278], [5.798, 6.047, 10.764], [5.913, 7.125, 9.594], [0.224, 9.252, 5.399], [7.437, 7.724, 9.572], [6.677, 8.81, 7.314], [5.527, 1.265, 11.425], [1.114, 0.074, 5.852], [10.056, 5.0, 5.544], [2.691, 8.866, 8.105], [0.391, 0.531, 7.22], [1.593, 4.977, 11.613], [2.722, 3.788, 11.34], [0.072, 7.45, 7.519], [1.223, 1.496, 5.071], [10.3, 5.807, 9.728], [0.047, 2.065, 11.818], [8.544, 4.627, 5.039], [3.67, 9.347, 9.353], [0.797, 4.043, 5.063], [2.462, 2.397, 12.176], [3.434, 2.932, 5.355], [6.892, 10.272, 9.532], [5.918, 7.465, 6.832], [4.088, 4.281, 7.454], [10.306, 6.548, 5.061], [2.443, 8.271, 13.129], [8.363, 1.619, 7.405], [0.286, 5.98, 8.2], [8.104, 2.435, 11.444], [2.669, 10.062, 5.905], [8.344, 5.374, 13.317], [9.507, 0.617, 8.027], [7.537, 9.067, 8.66], [5.611, 6.534, 8.125], [2.092, 7.518, 5.892], [8.942, 9.605, 8.132], [4.738, 3.371, 6.257], [6.818, 9.392, 12.746], [9.764, 1.275, 9.487], [7.131, 2.637, 7.795], [1.788, 3.089, 7.317], [9.507, 5.596, 12.202], [5.706, 2.26, 7.028], [6.842, 6.506, 5.895], [8.908, 4.572, 14.598], [4.389, 0.304, 9.221], [9.282, 1.452, 11.022], [5.443, 5.294, 12.121], [4.825, 8.29, 9.788], [4.263, 4.198, 11.868], [2.646, 9.22, 10.567], [1.46, 6.007, 16.938], [0.988, 1.216, 14.244], [1.224, 1.402, 12.667], [0.302, 5.968, 11.271], [1.808, 2.898, 5.679], [3.081, 8.616, 6.539], [9.341, 9.003, 13.718], [2.015, 9.008, 22.957], [10.395, 1.258, 17.128], [5.515, 9.006, 22.953], [7.059, 8.072, 18.583], [0.17, 6.25, 18.535], [1.832, 0.058, 19.199], [3.766, 2.608, 22.519], [4.96, 4.027, 14.718], [5.236, 3.702, 16.651], [9.043, 5.385, 19.369], [1.873, 2.748, 18.944], [3.768, 4.078, 21.128], [7.267, 4.077, 21.137], [8.732, 0.889, 15.891], [2.024, 6.565, 22.901], [9.026, 6.341, 17.012], [0.265, 4.081, 21.14], [7.265, 2.604, 22.523], [6.863, 4.947, 17.143], [4.207, 8.065, 17.792], [9.015, 6.564, 22.908], [2.14, 4.05, 17.489], [10.395, 2.176, 18.943], [0.362, 7.276, 14.956], [7.792, 6.772, 13.943], [10.473, 8.124, 18.61], [2.019, 3.757, 22.949], [7.269, 1.352, 20.937], [5.954, 9.299, 17.492], [3.774, 6.606, 20.942], [0.258, 1.355, 20.942], [4.366, 10.358, 16.828], [5.518, 5.195, 21.425], [0.263, 9.326, 21.143], [7.268, 6.604, 20.946], [5.516, 5.581, 19.354], [3.764, 9.326, 21.136], [9.013, 3.755, 22.957], [8.69, 4.216, 16.605], [8.963, 7.711, 15.429], [3.767, 7.857, 22.529], [3.831, 6.47, 18.807], [0.265, 7.86, 22.536], [9.015, 5.196, 21.432], [2.033, 5.476, 19.258], [5.516, 1.312, 22.889], [7.265, 7.856, 22.533], [3.764, 1.351, 20.937], [9.171, 0.431, 19.288], [7.267, 9.324, 21.138], [5.517, 6.562, 22.902], [0.524, 9.819, 17.879], [0.264, 2.608, 22.527], [1.201, 10.242, 12.273], [5.516, 10.44, 21.42], [0.267, 6.607, 20.951], [9.013, 9.007, 22.961], [2.014, 10.443, 21.425], [5.513, 3.754, 22.949], [7.33, 6.226, 18.744], [1.915, 9.342, 16.557], [3.403, 2.703, 16.754], [7.366, 0.313, 17.183], [2.014, 1.316, 22.893], [9.014, 10.444, 21.426], [7.219, 1.441, 18.882], [2.018, 5.197, 21.427], [7.009, 8.502, 15.867], [9.011, 1.313, 22.9], [9.692, 9.517, 16.167], [5.642, 2.5, 18.255], [6.636, 2.287, 12.863], [2.729, 5.935, 14.625], [3.498, 9.056, 16.461], [0.985, 9.484, 14.55], [1.473, 6.352, 15.46], [0.709, 7.557, 11.393], [4.056, 5.205, 14.327], [8.095, 0.786, 13.946], [3.969, 5.101, 17.347], [8.962, 10.438, 11.549], [3.69, 1.207, 18.482], [3.981, 8.3, 15.106], [6.906, 4.663, 12.661], [8.54, 2.923, 18.51], [5.904, 8.079, 14.082], [3.162, 7.378, 14.164], [5.648, 0.014, 19.249], [7.695, 2.617, 15.906]]}, "structure_after_r2SCAN": {"cell_angstrom": [10.5, 10.5, 28.0], "elements": "O Si O Si O O Si Si O Si O Si O O O O Si O O O O Si Si O O O Si O O O O O Si O O O O Si O O O O Si O O Si Si Si O O O Si O O Si O O O O O O Si Si O O O O O Si Si Si Si O O O O O Hf O Hf O Hf O O O O Hf O O O Hf O O O Hf Hf O O O O O Hf O O O Hf O O O O O Hf Hf Hf Hf Hf Hf O O Hf O O O O Hf Hf O Hf O O Hf O Hf O O O O Hf Hf Hf O O O O Y O Be Y Be O Be O O O Y O O O Y Be O O", "tags": "110001111000001110101000011001101010100010010100000011001001111111111100121211121111221212211211111221221222122112122122212212122222111122121211111111111111111111", "positions_angstrom": [[0.358, 4.012, 17.396], [8.368, 9.947, 12.88], [5.775, 4.204, 5.3], [0.482, 7.724, 5.944], [7.397, 4.171, 7.31], [2.788, 3.654, 9.758], [5.82, 0.941, 9.878], [1.807, 8.828, 11.745], [4.921, 6.291, 13.294], [7.151, 4.893, 5.863], [1.87, 5.605, 8.179], [2.647, 4.184, 8.189], [4.549, 8.046, 6.201], [10.038, 4.964, 7.175], [6.538, 2.312, 9.277], [5.756, 6.056, 10.736], [5.883, 7.149, 9.588], [0.224, 9.252, 5.399], [7.41, 7.733, 9.577], [6.677, 8.81, 7.314], [5.531, 1.248, 11.426], [1.114, 0.074, 5.852], [10.056, 5.0, 5.544], [2.691, 8.866, 8.105], [0.391, 0.531, 7.22], [1.618, 5.081, 11.602], [2.699, 3.844, 11.383], [0.072, 7.45, 7.519], [1.223, 1.496, 5.071], [10.309, 5.85, 9.725], [0.077, 2.077, 11.741], [8.544, 4.627, 5.039], [3.665, 9.395, 9.33], [0.797, 4.043, 5.063], [2.385, 2.521, 12.352], [3.434, 2.932, 5.355], [6.909, 10.28, 9.534], [5.918, 7.465, 6.832], [4.088, 4.281, 7.454], [10.306, 6.548, 5.061], [2.594, 8.185, 12.979], [8.363, 1.619, 7.405], [0.286, 5.98, 8.2], [8.108, 2.417, 11.42], [2.669, 10.062, 5.905], [8.406, 5.44, 13.282], [9.507, 0.617, 8.027], [7.537, 9.067, 8.66], [5.611, 6.534, 8.125], [2.092, 7.518, 5.892], [8.942, 9.605, 8.132], [4.738, 3.371, 6.257], [6.949, 9.273, 12.618], [9.784, 1.3, 9.459], [7.131, 2.637, 7.795], [1.788, 3.089, 7.317], [9.544, 5.697, 12.162], [5.706, 2.26, 7.028], [6.842, 6.506, 5.895], [9.04, 4.654, 14.531], [4.422, 0.326, 9.174], [9.294, 1.454, 10.985], [5.483, 5.319, 12.111], [4.773, 8.297, 9.796], [4.258, 4.246, 11.904], [2.601, 9.405, 10.514], [1.696, 6.104, 16.877], [0.587, 1.224, 14.269], [1.141, 1.456, 12.74], [0.334, 6.07, 11.251], [1.808, 2.898, 5.679], [3.081, 8.616, 6.539], [9.457, 9.121, 13.755], [2.317, 9.09, 22.869], [10.7, 1.304, 17.084], [5.817, 9.088, 22.865], [7.265, 8.101, 18.476], [0.449, 6.343, 18.495], [2.129, 0.128, 19.143], [4.068, 2.691, 22.431], [5.175, 3.987, 14.622], [5.474, 3.779, 16.588], [9.332, 5.454, 19.29], [2.181, 2.84, 18.883], [4.07, 4.16, 21.04], [7.57, 4.159, 21.049], [9.189, 0.9, 15.612], [2.326, 6.647, 22.814], [9.268, 6.405, 16.963], [0.567, 4.163, 21.053], [7.567, 2.686, 22.436], [7.137, 4.964, 17.051], [4.465, 8.152, 17.706], [9.317, 6.646, 22.821], [2.408, 4.146, 17.427], [10.702, 2.268, 18.861], [0.54, 7.296, 14.869], [7.881, 6.828, 13.931], [10.677, 8.193, 18.586], [2.321, 3.839, 22.861], [7.572, 1.434, 20.85], [6.265, 9.434, 17.406], [4.076, 6.688, 20.855], [0.56, 1.437, 20.855], [4.651, 10.397, 16.678], [5.82, 5.278, 21.337], [0.565, 9.409, 21.055], [7.57, 6.687, 20.858], [5.797, 5.629, 19.26], [4.066, 9.408, 21.048], [9.316, 3.838, 22.869], [8.977, 4.247, 16.546], [9.117, 7.758, 15.396], [4.069, 7.94, 22.442], [4.133, 6.561, 18.727], [0.567, 7.942, 22.449], [9.318, 5.279, 21.345], [2.341, 5.568, 19.176], [5.819, 1.395, 22.801], [7.568, 7.939, 22.445], [4.066, 1.434, 20.849], [9.493, 0.483, 19.207], [7.57, 9.406, 21.051], [5.819, 6.644, 22.815], [0.741, 9.901, 17.889], [0.566, 2.691, 22.439], [1.392, 10.31, 12.436], [5.818, 10.522, 21.332], [0.57, 6.689, 20.863], [9.316, 9.09, 22.873], [2.316, 10.526, 21.338], [5.815, 3.836, 22.862], [7.611, 6.275, 18.655], [2.162, 9.44, 16.571], [3.654, 2.78, 16.685], [7.741, 0.359, 17.058], [2.316, 1.399, 22.806], [9.316, 10.526, 21.339], [7.561, 1.48, 18.735], [2.321, 5.279, 21.339], [7.202, 8.56, 15.775], [9.314, 1.396, 22.812], [9.966, 9.5, 16.165], [5.951, 2.524, 18.08], [6.639, 2.312, 12.855], [2.845, 5.84, 14.543], [3.733, 9.071, 16.424], [1.256, 9.381, 14.596], [1.638, 6.351, 15.386], [0.719, 7.67, 11.351], [4.178, 5.128, 14.278], [8.045, 0.786, 13.845], [4.242, 5.204, 17.244], [9.078, 10.43, 11.515], [3.968, 1.261, 18.384], [4.001, 8.282, 15.018], [6.976, 4.728, 12.611], [8.835, 3.009, 18.484], [6.002, 8.136, 14.072], [3.337, 7.276, 14.009], [5.946, 0.107, 19.15], [8.195, 2.591, 15.826]]}, "run_times": ["melt and quench of 2 cells with the learned potential PET-MAD, 64 runs (162 atoms): 2,547 to 5,842 s each on 4 vCPUs (AMD EPYC, Intel Xeon).", "r²SCAN relaxation, 128 runs (162 atoms): 96 to 943 s each on 16 vCPUs (AMD EPYC, Intel Xeon).", "HSE06 single point, 4 runs (162 atoms): 410 to 901 s each on 16 vCPUs (AMD EPYC, Intel Xeon)."]}